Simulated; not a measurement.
{"formula": "RuSbAs", "space_group": "Pmn2_1", "property": "Seebeck coefficient against doping and temperature", "of": {"carriers": "holes"}, "method": {"name": "Boltzmann equation at a constant relaxation time, on HSE06's bands with spin–orbit coupling", "program": "The DFT code and BoltzTraP2 26.3.1", "known_error": "In our tests on 16 doped crystals with gaps under 1 eV in r²SCAN, it missed 66 measured coefficients by 20 μV/K in the median, and nine in ten by under 70. Our tests had bands that were fitted to HSE06's levels at fewer k-points."}, "notes": ["Each mass is that of one parabolic band with as many holes and the same conductivity or Seebeck coefficient. Those are of the holes alone, and count the undoped crystal's own among them.", "The values without an axis are for grains of all orientations side by side.", "While one sign of carrier conducts, the coefficient depends on how the relaxation time changes with energy, and not on its length. The second set of values has scattering in proportion to the density of states, which in doped crystals missed measurements by more, nearly always falling short, and sometimes had the wrong sign.", "Doping only moves the Fermi level in the static crystal's bands, which is crude at 10²¹ per cm³. Phonon drag and polarons are left out, and whether the crystal can be so doped or so heated isn't calculated."], "caution": "Some of these results are doubtful; see the notes after them.", "values": {"net_doping_per_cm3": [1e+18, 1e+19, 1e+20, 1e+21], "seebeck_coefficient_microvolt_per_K": {"300 K": [513, 324, 182, 79], "600 K": [672, 483, 296, 140], "900 K": [232, 516, 361, 182]}, "seebeck_coefficient_with_scattering_by_density_of_states_microvolt_per_K": {"300 K": [392, 201, 63, 29], "600 K": [522, 338, 161, 57], "900 K": [-57, 352, 237, 92]}, "seebeck_coefficient_by_axis_microvolt_per_K": {"a": {"300 K": [509, 320, 178, 76], "600 K": [663, 477, 291, 136], "900 K": [99, 491, 354, 176]}, "b": {"300 K": [500, 311, 169, 77], "600 K": [657, 470, 285, 133], "900 K": [177, 497, 348, 171]}, "c": {"300 K": [534, 346, 200, 83], "600 K": [695, 502, 313, 149], "900 K": [450, 553, 376, 195]}}, "conductivity_over_relaxation_time_1e18_per_ohm_m_s": {"300 K": [0.063, 0.62, 5.8, 51], "600 K": [0.054, 0.53, 5.2, 46], "900 K": [0.17, 0.48, 4.5, 40]}, "conductivity_over_relaxation_time_by_axis_1e18_per_ohm_m_s": {"a": {"300 K": [0.06, 0.6, 5.5, 46], "600 K": [0.05, 0.49, 4.8, 41], "900 K": [0.18, 0.44, 4.0, 35]}, "b": {"300 K": [0.074, 0.72, 6.3, 49], "600 K": [0.056, 0.55, 5.3, 44], "900 K": [0.18, 0.48, 4.4, 38]}, "c": {"300 K": [0.054, 0.54, 5.6, 58], "600 K": [0.055, 0.55, 5.5, 53], "900 K": [0.15, 0.53, 5.0, 48]}}, "undoped_seebeck_coefficient_microvolt_per_K": {"300 K": 258, "600 K": 147, "900 K": 93}, "undoped_seebeck_coefficient_with_scattering_by_density_of_states_microvolt_per_K": {"300 K": 147, "600 K": -113, "900 K": -167}, "undoped_seebeck_coefficient_by_axis_microvolt_per_K": {"a": {"300 K": 41, "600 K": -14, "900 K": -46}, "b": {"300 K": 214, "600 K": 85, "900 K": 37}, "c": {"300 K": 679, "600 K": 460, "900 K": 353}}, "undoped_conductivity_over_relaxation_time_1e18_per_ohm_m_s": {"300 K": 1.8e-06, "600 K": 0.0073, "900 K": 0.16}, "undoped_conductivity_over_relaxation_time_by_axis_1e18_per_ohm_m_s": {"a": {"300 K": 2e-06, "600 K": 0.008, "900 K": 0.18}, "b": {"300 K": 2.2e-06, "600 K": 0.0081, "900 K": 0.17}, "c": {"300 K": 1.2e-06, "600 K": 0.0057, "900 K": 0.13}}, "undoped_carriers_of_each_sign_per_cm3": {"300 K": 17000000000000.0, "600 K": 7.6e+16, "900 K": 1.9e+18}, "fermi_level_below_the_valence_band_top_eV": {"300 K": [-0.07, -0.01, 0.07, 0.2], "600 K": [-0.24, -0.12, 0.01, 0.17], "900 K": [-0.37, -0.26, -0.08, 0.13]}, "conductivity_mass_in_electron_masses": {"300 K": [0.45, 0.45, 0.49, 0.55], "600 K": [0.53, 0.53, 0.54, 0.61], "900 K": [0.62, 0.62, 0.63, 0.7]}, "seebeck_mass_in_electron_masses": {"300 K": [1.2, 1.2, 1.8, 2.7], "600 K": [2.1, 2.1, 2.3, 2.8], "900 K": [2.5, 2.5, 2.6, 2.7]}, "highest_power_factor_over_relaxation_time_1e10_W_per_m_K2_s": {"300 K": 33, "600 K": 90, "900 K": 130}, "doping_at_that_power_factor_per_cm3": {"300 K": 7e+20, "600 K": 1e+21, "900 K": 1e+21}, "seebeck_coefficient_at_that_power_factor_microvolt_per_K": {"300 K": 96, "600 K": 140, "900 K": 182}, "with_a_coefficient_of_at_least_100_microvolt_per_K": {"highest_power_factor_over_relaxation_time_1e10_W_per_m_K2_s": {"300 K": 33}, "doping_at_that_power_factor_per_cm3": {"300 K": 6e+20}, "seebeck_coefficient_at_that_power_factor_microvolt_per_K": {"300 K": 101}}, "gap_of_these_bands_eV": 0.72}, "structure": {"cell": {"a": 3.117, "b": 5.703, "c": 6.463}, "sites": [["Ru", "2a", 0, 0.2298, 0], ["Sb", "2a", 0, 0.4205, 0.369], ["As", "2a", 0, 0.066, 0.6432]], "relaxed_in": "r²SCAN", "starting_structure": "a calculated one from the Open Quantum Materials Database"}, "ground_state": {"method": "r²SCAN", "program": "dft", "energy_above_hull_meV_per_atom": 23, "magnetic_order": "none"}, "notes_on_the_results": {"notes": ["HSE06's levels were calculated at every k-point. A rough fit to them, from r²SCAN's bands, served only to choose the first of those k-points.", "The bands have a gap of 0.72 eV. HSE06 was made self-consistent on a thin k-mesh, which can widen a narrow gap by about 0.05 eV.", "Within 0.3 eV of their top, the valence bands have maxima at a point near k = (0.13, 0.36, 0) (4 valleys, in one spin–orbit branch), at the zone-boundary point k = (0.5, 0.5, 0.5) (one valley, 0.04 eV lower), at the zone-boundary point k = (0.5, 0.5, 0.5) (one valley, 0.06 eV lower), at a point near k = (0.16, 0.5, 0.48) (2 valleys, 0.08 eV lower) and further off at other points. Here k is in the reciprocal axes of the conventional cell. Valleys with a barrier of under 15 meV between them count as one. Where the coupling parts the spins, a valley that is named for a point may lie beside it. Where two bands cross, the interpolation can make the crossing look like a valley.", "The sums count the calculated bands' states within 1.2 eV of the band edges, with BoltzTraP2's limit on the Fermi function's argument (fd._FD_XMAX) set to 60. For the second set, our script finds the mean squared velocity at each energy in bins of 0.005 meV, on up to eight randomly shifted k-meshes.", "BoltzTraP2 interpolated the bands from 574 k-points that symmetry leaves distinct, and misses further points near the edges by about 1 meV. As a check, the sums were repeated with those further points in the interpolation, with other random shifts. That changes the given tables of Seebeck coefficients and conductivities by 1% or less, with a coefficient's size taken as at least 86 μV/K and at most 500.", "The undoped crystal's own electrons and holes change the coefficient by 10 μV/K or more up to 10¹⁹ per cm³ at 900 K, and the second set's often at heavier doping and lower temperature too. Those values hang on the gap, and on giving electrons and holes the same relaxation time.", "The undoped values hang on the gap, and the coefficient above all on the assumption that electrons and holes have the same relaxation time. At 600 and 900 K the two sets disagree even in its sign, so the bands alone don't settle it. At 300 and 600 K they hold only for a perfect crystal, since a real one's defects can outnumber so few carriers.", "The highest power factor is sought among the dopings of 10¹⁷ to 10²¹ per cm³ that give the coefficient the carriers' own sign, and leave the Fermi level within 0.5 eV of the gap. At 600 and 900 K it is still rising at one of those limits. At 300 K its coefficient is under 100 μV/K in size, so the carriers' own conduction of heat would leave a poor thermoelectric.", "The remaining notes are on the crystal's structure and ground state.", "In r²SCAN, a gap as narrow as this crystal's is often half the real one, or less."]}, "run_times": {"this_property": ["r²SCAN+SOC single point with band energies, 7 runs (6 atoms, 168 k-points): from 13 s (bands at 50 k-points) to 26 s (bands at 148 k-points) on 16 vCPUs (AMD EPYC), summing to 2.2 min.", "r²SCAN+SOC single point with band energies, 2 runs (6 atoms, 168 k-points): 30 s (bands at 14 k-points) and 32 s (bands at 15 k-points) on 4 vCPUs (Intel Xeon).", "Gaussian-process model of a hybrid's correction to the bands, 5 runs: 3 to 5 s each on 4 vCPUs (AMD EPYC), summing to 18 s.", "HSE06+SOC single point with band energies, 4 runs (6 atoms, 32 k-points, light settings): from 63 s (bands at 20 k-points) to 75 s (bands at 25 k-points) on 16 vCPUs, summing to 4.5 min.", "HSE06+SOC single point with band energies, 5 runs (6 atoms, 32 k-points, light settings): from 1.7 min (bands at 12 k-points) to 20 min (bands at 216 k-points) on 16 vCPUs (Intel Xeon), summing to 55 min.", "BoltzTraP2, band interpolation and Boltzmann transport, 2 runs (6 atoms, 16 bands): 75 s (614 irreducible k-points) and 77 s (574 irreducible k-points) on 4 vCPUs (Intel Xeon).", "BoltzTraP2, band interpolation and search for valleys (6 atoms, 16 bands, 574 irreducible k-points): 37 s on 4 vCPUs (Intel Xeon).", "Together these used 17 vCPU-hours."]}}